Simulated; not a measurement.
{"formula": "Ba2RhPd3In4", "space_group": "P-4m2", "property": "relaxed structure and formation energy", "method": {"name": "r²SCAN", "program": "dft", "known_error": "On alloys and other crystals with few anions or none in our tests, it missed measured formation enthalpies by 0.05 eV per atom and volumes by 1.5% on average. Its competing phases and elements may have used any of our builds. Put on one zero, their energies agreed within 0.13 meV per atom in nine of ten, but about one magnetic run in fifty ended in another state."}, "notes": ["A learned potential took the relaxation's first steps, and DFT finished it. No distortion of lower symmetry was looked for, except any that an order of spins or orbitals brings, so the crystal may be unstable against one.", "The hull is built from a list of measured and predicted phases of these elements, in the same method. Most of those were relaxed by a learned potential and then loosely by DFT, which in a few left the potential's cell as it was.", "In our tests the cohesive energies of 22 transition metals missed by 0.4 eV per atom on average, and a compound carries its elements' errors in proportion.", "The states at the Fermi level are averaged over about 0.1 eV.", "A label such as Pd1 counts that element's sites, in the structure's order.", "Our list of phases has no other structure of this formula, so none was compared."], "caution": "Some of these results are doubtful; see the notes after them.", "values": {"formation_energy_eV_per_atom": -0.628, "energy_above_hull_meV_per_atom": 31, "cohesive_energy_eV_per_atom": 3.77, "band_gap_eV": 0.0, "states_at_fermi_level_per_eV_per_atom": 0.67, "unenhanced_sommerfeld_coefficient_mJ_per_K2_per_mol_of_atoms": 1.59, "density_g_per_cm3": 7.87, "volume_Å3_per_atom": 24.4, "magnetic_order": "none", "dimensions_of_bonding": 3, "is_polar": false, "nearest_neighbours_Å": {"Pd–In": 2.69, "Rh–In": 2.69, "Ba–Rh": 3.49}, "neighbours": {"Ba": "2 Rh at 3.49 Å, 6 Pd (2 at 3.49 and 4 at 3.65 Å) and 8 In (4 at 3.59 and 4 at 3.72 Å)", "Rh": "4 In at 2.69 Å, 4 Pd at 3.35 Å and 4 Ba at 3.49 Å", "Pd1": "4 In at 2.69 Å, 4 Rh at 3.35 Å and 4 Ba at 3.49 Å", "Pd2": "5 In (4 at 2.75 and 1 at 2.76 Å) and 4 Ba at 3.65 Å", "In1 and In2": "4 Pd at 2.75 Å, 4 In at 3.35 Å and 4 Ba at 3.72 Å [distorted cuboctahedron]", "In3": "2 Rh at 2.69 Å, 3 Pd (2 at 2.69 and 1 at 2.76 Å) and 4 Ba at 3.59 Å"}, "lowest_mixture_of_other_formulas": [{"formula": "BaPd3In2", "space_group": "P6mm", "share_of_atoms": 0.6, "formation_energy_eV_per_atom": -0.707, "structure_is_from": "our own calculations"}, {"formula": "BaRhIn2", "space_group": "Cmcm", "share_of_atoms": 0.4, "formation_energy_eV_per_atom": -0.59, "structure_is_from": "the Materials Project"}], "energy_above_that_mixture_meV_per_atom": 31}, "structure": {"cell": {"a": 4.736, "c": 10.876}, "sites": [["Ba", "2g", 0, 0.5, 0.2363], ["Rh", "1a", 0, 0, 0], ["Pd", "1b", 0.5, 0.5, 0], ["Pd", "2g", 0, 0.5, 0.6291], ["In", "1c", 0.5, 0.5, 0.5], ["In", "1d", 0, 0, 0.5], ["In", "2g", 0, 0.5, 0.8826]], "relaxed_in": "r²SCAN", "before_relaxation": {"source": "a calculated one from the Alexandria database", "space_group": "P-4m2", "cell": {"a": 4.736, "c": 11.129}, "sites": [["Ba", "2g", 0, 0.5, 0.2369], ["Rh", "1a", 0, 0, 0], ["Pd", "1b", 0.5, 0.5, 0], ["Pd", "2g", 0, 0.5, 0.6317], ["In", "1c", 0.5, 0.5, 0.5], ["In", "1d", 0, 0, 0.5], ["In", "2g", 0, 0.5, 0.8805]]}}, "notes_on_the_results": {"notes": ["In a separate calculation of its elastic constants at 0 K, a strain lowered the structure's energy, so it came out mechanically unstable. These values are for it undistorted.", "The formation energy is relative to bcc Ba, fcc Rh, fcc Pd (ferromagnetic in r²SCAN, unlike the real metal; the moments lower that metal by about 10 meV per Pd atom) and tetragonal In.", "No lower state came from starting with parallel or opposed spins. The first, coarse run had moments, which died in the relaxation."]}, "run_times": {"relaxation_and_ground_state": ["The learned potential PET-MAD, first guess at the structure, which DFT may not use (10 atoms): 10 s on 4 vCPUs (AMD EPYC).", "r²SCAN single point, 8 runs: from 13 s (10 atoms, 128 k-points, light settings) to 74 s (20 atoms, 64 k-points, spin-polarised, light settings) on 4 vCPUs (AMD EPYC), summing to 5.0 min.", "r²SCAN single point (20 atoms, 64 k-points, spin-polarised, light settings): 22 s on 16 vCPUs (AMD EPYC).", "r²SCAN relaxation, 2 runs (10 atoms, 192 k-points, spin-polarised, 4 steps): 33 to 49 s each on 16 vCPUs.", "r²SCAN single point with band energies (10 atoms, 196 k-points, bands at 93 k-points): 18 s on 16 vCPUs (AMD EPYC).", "Together these used 53 vCPU-minutes."]}}